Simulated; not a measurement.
{"formula": "MgGaAlSe4", "space_group": "I-4", "property": "refractive index and optical absorption", "method": {"name": "r²SCAN+rVV10 by independent particles, moved to HSE06's gap, without excitons, local fields, phonons or spin–orbit coupling", "program": "dft", "known_error": "In our tests on 54 crystals with direct gaps over 1.2 eV, it missed the refractive index measured below the gap by 3% on average, while Abbe numbers were about a quarter too high, and absorption near the edge was often only half the measured."}, "notes": ["The onsets share the error of HSE06's gap. In our tests on 150 semiconductors to which it gave 1 to 4 eV, HSE06 missed the measured gap by 0.3 eV on average, and was up to about 1 eV too narrow in ionic ones.", "The remaining notes are on the crystal's structure and ground state.", "The gap in r²SCAN+rVV10 is typically 20 to 30% too narrow, by our tests."], "caution": "Some of these results are doubtful; see the notes after them.", "structure": {"cell": {"a": 5.734, "c": 10.713}, "sites": [["Mg", "2a", 0, 0, 0], ["Ga", "2c", 0, 0.5, 0.25], ["Al", "2b", 0, 0, 0.5], ["Se", "8g", 0.2318, 0.2414, 0.6338]], "relaxed_in": "r²SCAN+rVV10", "starting_structure": "a calculated one from the Open Quantum Materials Database"}, "values": {"refractive_index_at_long_wavelengths": 2.35, "electronic_permittivity": 5.54, "refractive_index_at_589_nm": 2.48, "refractive_index_at_589_nm_by_polarisation": {"across c": 2.48, "along c": 2.49}, "birefringence_at_long_wavelengths": 0.003, "birefringence_at_589_nm": 0.011, "abbe_number": 14, "onset_of_direct_absorption_at_1_per_μm_eV": 3.44, "onset_above_band_gap_eV": 0.07, "onset_of_direct_absorption_at_10_per_μm_eV": 3.92, "direct_absorption_at_589_nm_per_μm": 0, "efficiency_of_an_ideal_solar_cell_0.5_μm_thick_by_direct_absorption_percent": 1.6}, "ground_state": {"method": "r²SCAN+rVV10", "program": "dft", "energy_above_hull_meV_per_atom": 1, "magnetic_order": "none"}, "notes_on_the_results": {"notes": ["Every transition is moved up by 0.45 eV, which makes the least direct gap 3.37 eV, as in HSE06. That is also its band gap.", "The transition across r²SCAN+rVV10's least direct gap, at Γ, is allowed: its Kane energy 2|p|²/m is 3.87 eV, as a mean over polarisations (0.00 across c and 12 along c). Another strong transition lies only 0.08 eV higher, and isn't counted.", "The polarisations' onsets lie close together: their spread, from where one reaches 1 per μm to where all do, is 0.07 eV.", "Up to 10 eV, the mean ε₂, smoothed, has peaks of 5.7 at 4.2 eV and 11 at 6.3 eV.", "Spin–orbit coupling, which is left out, narrows the least direct gap by 0.12 eV, and may move the onsets by as much."]}, "run_times": {"this_property": ["HSE06 single point with band energies (7 atoms, 4×4×4 k-mesh, bands at 1 k-point): 28 s on 16 vCPUs (AMD EPYC).", "r²SCAN+rVV10 single point with independent-particle optics, 2 runs (7 atoms, 5×5×5 k-mesh): 27 s (1 k-point for the optics, 15 empty bands) and 2.3 min (33 empty bands) on 4 vCPUs (AMD EPYC).", "Together these used 18 vCPU-minutes."]}}